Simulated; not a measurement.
{"formula": "LaPd2As2", "space_group": "I4/mmm", "property": "relaxed structure and ground state", "method": {"name": "PBE0", "program": "dft", "in_general": "The crystal is relaxed with density functional theory in a plane-wave PAW code, using PBE0, a hybrid functional with a quarter of exact exchange, with spin. DFT starts from a learned potential's guess (PET-MAD or PET-OMat) where that lies near the starting structure, and from the starting structure too where the guess goes far. A few collinear magnetic orders are tried wherever a moment survives, and the relaxation keeps the starting symmetry unless such an order lowers it. All this is at 0 K, for perfectly ordered crystals, without zero-point energy, spin–orbit coupling, a Hubbard U or long-range dispersion forces. Here r²SCAN relaxes each crystal first and searches its magnetic orders. PBE0 then relaxes it again on a coarser k-mesh, and its energy is corrected to the usual mesh by the change that r²SCAN shows between the two. In HSE06, where we tested it, that leaves an error of about 2 meV per atom in an insulator, and up to 20 in a metal. Where both functionals give a crystal no moments and a gap of over 0.15 eV, and r²SCAN shows that the coarser mesh displaces its structure, that is corrected in the same way."}, "notes": ["PBE0 began from r²SCAN's result, and ran on a coarser k-mesh. Its energy is corrected to the usual mesh by the change that r²SCAN shows between the two, which in a metal leaves it uncertain by 5 to 20 meV per atom."], "structure": {"cell": {"a": 4.337, "c": 10.296}, "sites": [["La", "2a", 0, 0, 0], ["Pd", "4d", 0, 0.5, 0.25], ["As", "4e", 0, 0, 0.3795]], "relaxed_in": "PBE0", "starting_structure": "a calculated one from the Materials Project", "before_relaxation": {"space_group": "I4/mmm", "cell": {"a": 4.33, "c": 10.443}, "sites": [["La", "2a", 0, 0, 0], ["Pd", "4d", 0, 0.5, 0.25], ["As", "4e", 0, 0, 0.3796]]}}, "values": {"volume_Å3_per_atom": 19.36, "density_g_per_cm3": 8.6, "formation_energy_eV_per_atom": -1.108, "band_gap_eV": 0.0, "magnetic_order": "none"}, "notes_on_the_results": {"notes": ["Relaxed LaPd₂As₂: space group I4/mmm, 5 atoms in the primitive cell, 19.36 Å³ per atom, 8.60 g/cm³", "Neighbours: La has 8 As at 3.31 Å and 8 Pd at 3.37 Å [2 more As at 3.91 Å]. Pd has 4 As at 2.55 Å, 4 Pd at 3.07 Å and 4 La at 3.37 Å [PdAs₄ tetrahedron, angles 106 to 117°]. As has 1 As at 2.48 Å, 4 Pd at 2.55 Å and 4 La at 3.31 Å.", "Formation energy: −1.108 eV per atom, from double hcp La (space group P6_3/mmc), fcc Pd (space group Fm-3m, ferromagnetic in the lowest state that our search found in PBE0, unlike the real metal) and grey As (space group R-3m).", "Magnetism: no moments. No lower state with moments came from a search in r²SCAN, or from a start with high spins in PBE0.", "r²SCAN had relaxed the crystal to 19.58 Å³ per atom.", "Band gap (PBE0): none, so it is a metal."]}, "run_times": {"this_calculation": ["r²SCAN single point, 7 runs (5 atoms): from 5 s (400 k-points, light settings) to 12 s (864 k-points) on 4 vCPUs, summing to 50 s.", "r²SCAN relaxation (5 atoms, 400 k-points, 5 steps): 13 s on 4 vCPUs (Intel Xeon).", "PBE0 single point, 3 runs (5 atoms, 147 k-points): from 12 min to 78 min (spin-polarised) on 16 vCPUs, summing to 2.1 h.", "PBE0 relaxation (5 atoms, 147 k-points, 4 steps): 55 min on 16 vCPUs (Intel Xeon).", "Together these used 48 vCPU-hours."]}}